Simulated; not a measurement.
{"material": "Pn-3m SiC₂N₄(110), distorted by relaxation, on Fm-3m Al(110)", "what": "A dielectric film's permittivity, and the inverse capacitance of its ideal interface, calculated in r²SCAN+rVV10", "check_against_measurements": "The interface capacitance from this method failed its check against measurements, so it is only an ideal, abrupt interface's and shouldn't be taken for a real device's. On six measured capacitors it did worse than guessing, being about 60 m²/F too low for two of amorphous Al₂O₃, for which sapphire stood in, and from 7 too low to 9 too high for the others. The permittivities were far better than guessing, but also missed the bars that were set beforehand: the static one through a few crystals with soft modes, and the electronic one narrowly.", "cell": {"method": "Both lattices are from r²SCAN+rVV10 in VASP, and the electrode is strained to fit the film. This is the pair's smallest fit, whose faces needn't be those that would grow. The learned potential PET-MAD, with D3's dispersion, relaxed 32 placings and chose the endings and how the two lie. r²SCAN+rVV10 in our DFT code then relaxed the stack to 0.01 eV/Å, within any symmetry that it nearly had, and with the electrode's last 3 Å held where that potential left it. The DFT runs have no spin. It wasn't searched for unstable modes, and nothing tests whether the two would react.", "film": {"bulk_lattice_lengths_A": [6.639, 6.639, 6.639], "atoms": 70, "thickness_between_outer_atoms_A": 18.2, "plane_at_the_interface_before_relaxing": "1 N"}, "electrode": {"bulk_lattice_lengths_A": [3.978, 3.978, 3.978], "atoms": 42, "thickness_between_outer_atoms_A": 9.0, "plane_at_the_interface_before_relaxing": "6 Al", "strain_in_the_plane": "−3.6% and −3.6%"}, "shortest_distance_across": "1.95 Å, from the electrode's Al to the film's N"}, "warnings": ["Some of these results are doubtful; see the notes after them."], "with_frozen_ions": {"method": "r²SCAN+rVV10, with electrons and then holes drawn in by a charged sheet over the film. The ions are frozen.", "program": "our DFT code", "no_value": "The gate changed the filling of the film's own levels by more than our limit, which is 2% of the added carriers, with both electrons and holes. That says nothing of a real stack's leakage, since this functional's gaps are too narrow and the levels may belong to the film's cut faces."}, "bulk_crystal": {"method": "The dielectric response of the film's bulk crystal in r²SCAN+rVV10, along the film's normal, at 0 K and in a fixed cell", "program": "our DFT code", "known_error": "Against measurements, the electronic value was 5% too high on average (41 crystals). The static one was a median of 5% off (43), but up to 60% too high where a mode is soft, and over three times too high in rutile.", "why_null": "The crystal has an unstable mode at 0 K, and so no static permittivity.", "pressure_at_this_lattice_GPa": -0.1, "static_permittivity": null, "electronic_permittivity": 2.49}, "structure": {"about": "As relaxed above. The first 70 atoms are the film's.", "cell_in_the_plane_A": [[6.639, 0.0], [0.0, 9.39]], "symbols": "N C N Si Si C C N N N N N N C C N N Si Si C C N N N N N N C C N N Si Si C C N N N N N N C C N N Si Si C C N N N N N N C C N N Si Si C C N N N N N C N Al Al Al Al Al Al Al Al Al Al Al Al Al Al Al Al Al Al Al Al Al Al Al Al Al Al Al Al Al Al Al Al Al Al Al Al Al Al Al Al Al Al", "positions_A": "1.92 2.67 33.55; 1.29 1.77 33.97; 0.61 0.77 34.43; 6.15 0.05 33.46; 4.10 4.85 32.20; 4.67 2.17 32.58; 5.14 6.91 33.68; 4.52 3.26 32.05; 4.83 1.05 32.97; 4.82 5.77 33.37; 5.47 7.99 34.06; 2.48 5.24 31.94; 0.21 -0.42 31.91; 1.55 4.66 31.43; 1.27 -0.23 31.38; 0.60 4.12 30.90; 2.35 -0.04 30.83; -0.55 4.46 29.75; 3.30 -0.26 29.51; 4.46 6.55 30.10; 4.96 1.98 29.27; 4.09 7.58 29.69; 4.83 5.43 30.56; 4.54 0.86 29.38; 5.43 3.08 29.06; 2.44 -0.36 28.06; -0.01 5.49 28.52; 1.36 0.01 27.63; 0.71 5.38 27.54; 0.30 0.38 27.20; 1.38 5.36 26.54; -0.81 0.23 25.92; 2.75 4.90 25.64; 4.02 2.45 26.04; 4.48 7.10 25.97; 3.24 3.37 26.17; 4.75 1.51 25.96; 3.99 6.00 25.89; 5.01 8.17 26.11; 2.33 4.87 24.01; 0.07 0.28 24.47; 1.55 4.39 23.22; 1.21 -0.01 24.14; 0.84 3.89 22.38; 2.34 -0.26 23.82; -0.58 4.03 21.45; 3.16 -0.76 22.41; 4.72 6.39 22.36; 4.54 1.60 21.72; 4.28 7.43 22.81; 5.17 5.35 21.98; 3.90 0.58 21.71; 5.16 2.63 21.67; 2.02 -1.43 21.34; -0.17 4.24 19.83; 0.90 8.14 20.91; 0.65 3.98 18.97; 6.41 8.25 20.48; 1.38 3.74 18.04; 5.86 8.49 18.89; 3.02 3.78 17.51; 4.55 1.57 18.47; 4.20 6.27 18.35; 3.78 2.48 18.35; 5.34 0.67 18.66; 3.67 5.20 18.23; 4.66 7.39 18.50; 0.60 8.26 17.92; 1.36 7.87 17.09; 2.11 7.44 16.20; 1.08 6.60 6.00; 1.08 8.95 7.42; 5.50 0.35 8.91; 1.06 8.96 10.41; 5.46 0.37 11.94; 1.08 8.94 13.34; 5.51 0.33 14.84; 1.08 1.91 6.00; 1.08 4.26 7.42; 5.50 5.04 8.91; 1.07 4.25 10.38; 5.53 5.04 11.92; 1.12 4.20 13.41; 5.54 5.08 14.82; 3.29 8.17 6.00; 3.29 1.13 7.42; 1.08 1.91 8.91; 3.28 1.13 10.39; 1.06 1.91 11.91; 3.25 1.18 13.50; 1.01 1.87 14.86; 3.29 3.47 6.00; 3.29 5.82 7.42; 1.08 6.61 8.91; 3.30 5.82 10.39; 1.10 6.58 11.85; 3.31 5.81 13.37; 1.10 6.54 14.74; 5.50 0.34 6.00; 5.50 2.69 7.42; 3.29 3.48 8.91; 5.51 2.69 10.40; 3.29 3.46 11.86; 5.44 2.73 13.48; 3.24 3.57 15.04; 5.50 5.04 6.00; 5.50 7.39 7.42; 3.29 8.17 8.91; 5.51 7.40 10.41; 3.29 8.18 11.87; 5.51 7.40 13.39; 3.32 8.17 14.86"}, "notes_on_the_results": {"warnings": ["In the film's middle, bonds have changed by 0.01 Å rms and the spacing by −19.0%. So it is no longer quite the named crystal."]}, "run_times": ["structure search with the learned potential PET-MAD and D3 (112 atoms): 400 s on 16 vCPUs (AMD EPYC).", "r²SCAN+rVV10 relaxation of the stack in our DFT code (112 atoms): 951 s on 16 vCPUs (AMD EPYC).", "r²SCAN+rVV10 gating of the stack with frozen ions in our DFT code, 2 runs (112 atoms): 291 to 328 s each on 16 vCPUs (AMD EPYC).", "r²SCAN+rVV10 dielectric response of the bulk crystal in our DFT code (14 atoms): 50 s on 16 vCPUs (AMD EPYC)."]}